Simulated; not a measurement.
{"formula": "MoCo3Al2", "space_group": "P4/mmm", "property": "surface energy and work function", "of": {"face": "(0 0 1)", "terminations": ["half a plane of Al, with Co at 1.45 Å beneath it as cut", "half a plane of Al, with Co at 1.52 Å beneath it as cut"]}, "method": {"name": "r²SCAN on a slab", "program": "dft", "known_error": "In our r²SCAN tests on four faces of Fe and Ni, work functions were 0.25 to 1.0 eV too low, and Fe's mean surface energy matched measurement; other magnets' are untested."}, "notes": ["The slab was started in the crystal's magnetic order, and no other was tried at the face.", "The surface stress is rough: in our test on one face of a metal, it went from 0.8 to 1.9 N/m with the mesh and the thickness.", "The moments are sizes, for each element's outermost atoms, however deep those lie. Each is within a sphere whose radius is about 0.4 of its atom's shortest bond, so a change in that bond at the face changes the value by that alone.", "The cut leaves half of one plane on each side, and a face that ends in a whole plane can have very different values.", "The cut breaks 51.8 Co–Al (2.44 to 2.48 Å) and 12.9 Al–Al (2.78 Å) bonds per nm², for the two new faces together.", "The slab's two sides differ, so its energy and stress are their means, and any pair of numbers is in the order of the terminations.", "The slab is bare and stoichiometric. A learned potential (PET-OMat) chose its cut and starting positions, from which r²SCAN relaxed it, with its middle held. A reconstruction may have been missed, and no other thickness was tried.", "The remaining notes are on the crystal's structure and ground state.", "r²SCAN puts the magnetic metals Cr, Fe and Co too low in energy beside many of their compounds, so one that has been made can seem unstable, most of all where that element is among its competing phases.", "r²SCAN can give a metal moments that are too large, or that the real one lacks, and can choose the wrong order."], "structure": {"cell": {"a": 2.78, "c": 9.361}, "sites": [["Mo", "1a", 0, 0, 0], ["Co", "1d", 0.5, 0.5, 0.5], ["Co", "2h", 0.5, 0.5, 0.1833], ["Al", "2g", 0, 0, 0.3452]], "relaxed_in": "r²SCAN", "starting_structure": "a calculated one from the Alexandria database", "slab": {"atoms": 48, "thickness_A": 18.7, "surface_cell": {"a": 5.56, "b": 5.56, "gamma": 90.0}}}, "values": {"mean_surface_energy_J_per_m2": 2.92, "work_function_eV": [4.32, 4.35], "mean_tensile_surface_stress_averaged_over_directions_N_per_m": 1.8, "outer_atoms_move_out_from_slab_middle_A": [{"Al": -0.11}, {"Al": -0.16}], "moment_within_spheres_of_topmost_atoms_μB": [{"Co": 1.04}, {"Co": 1.54}], "their_moment_within_spheres_in_the_crystal_μB": [{"Co": 0.55}, {"Co": 1.27}]}, "ground_state": {"method": "r²SCAN", "program": "dft", "energy_above_hull_meV_per_atom": 43, "magnetic_order": "antiferromagnetic"}, "notes_on_the_results": {"notes": ["Another cut of this face gives 2.66 J/m², as the mean of its two sides."]}, "run_times": {"this_property": ["The learned potential PET-OMat, first guess at the structure, which DFT may not use (12 atoms): 8 s on 4 vCPUs (AMD EPYC).", "The learned potential PET-OMat, screening and relaxations of candidate slabs, 4 runs: from 34 s (at most 96 atoms, 1 face) to 3.4 min (at most 96 atoms, 10 faces) on 16 vCPUs (AMD EPYC), summing to 6.1 min.", "r²SCAN relaxation in a fixed cell, 6 runs (spin-polarised, cell with vacuum): from 92 s (60 atoms, 21 k-points, 5 steps) to 15 min (48 atoms, 28 k-points, 11 steps) on 16 vCPUs, summing to 28 min.", "r²SCAN single point, 10 runs (spin-polarised): from 26 s (12 atoms, 1,372 k-points) to 10 min (48 atoms, 60 k-points, cell with vacuum) on 16 vCPUs, summing to 38 min.", "Together these used 19 vCPU-hours.", "These runs were for 6 cuts of its faces together."]}}